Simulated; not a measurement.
{"formula": "AgMg2AlTe4", "space_group": "I-42m", "property": "electric field gradients and quadrupole couplings", "method": {"name": "r²SCAN+rVV10", "program": "dft", "known_error": "In our tests on 74 crystals, 83 quadrupole couplings of various elements lay typically 10% from the measured ones, and within 25% four times in five, though small ones can be far off."}, "notes": ["The gradients are for atoms at rest. Vzz is the tensor's principal value of largest size. A coupling is the size of eQVzz/h, for the isotope's tabulated quadrupole moment Q (Stone, IAEA, INDC(NDS)-0833, 2021).", "Spin–orbit coupling is left out, which can move the gradients at and beside Te. In our tests it moved some heavy elements' by next to nothing, and Bi's in Bi₂Se₃ by over half.", "The remaining notes are on the crystal's structure and ground state.", "r²SCAN+rVV10 puts Cu's and Ag's filled d levels too high, so such a compound's gap is typically 0.6 to 1.1 eV too narrow, and can close.", "With spin–orbit coupling a gap in r²SCAN+rVV10 is usually too narrow, so it needn't be nearer the real one than the gap without."], "values": {"sites": {"Ag": {"Vzz_1e21_V_per_m2": 3.01, "asymmetry": 0.0}, "Mg": {"Vzz_1e21_V_per_m2": -0.021, "asymmetry": 0.0, "isotope": "25Mg", "quadrupole_coupling_size_MHz": 0.099, "highest_NQR_line_MHz": 0.03}, "Al": {"Vzz_1e21_V_per_m2": -0.054, "asymmetry": 0.0, "Vzz_axis": "along c", "isotope": "27Al", "quadrupole_coupling_size_MHz": 0.192, "highest_NQR_line_MHz": 0.058}, "Te": {"Vzz_1e21_V_per_m2": 18.6, "asymmetry": 0.05}}}, "structure": {"cell": {"a": 6.401, "c": 12.419}, "sites": [["Ag", "2a", 0, 0, 0], ["Mg", "4d", 0, 0.5, 0.25], ["Al", "2b", 0, 0, 0.5], ["Te", "8i", 0.2379, 0.2379, 0.3795]], "relaxed_in": "r²SCAN+rVV10", "starting_structure": "a calculated one from the Alexandria database"}, "ground_state": {"method": "r²SCAN+rVV10", "program": "dft", "energy_above_hull_meV_per_atom": 6, "magnetic_order": "none"}, "notes_on_the_results": {"notes": ["By Löwdin's projections, Al's p orbital along the axis of Vzz holds 0.62 electrons, and the two across it 0.60 each on average. These counts move charge from anions to cations, so they compare only between sites with like neighbours, and to about 0.03 electron. So small an imbalance says little about the gradient."]}, "run_times": {"this_property": ["r²SCAN+rVV10 single point with electric field gradients (8 atoms, 147 k-points): 10 s on 4 vCPUs (AMD EPYC).", "r²SCAN+rVV10 single point (8 atoms, 147 k-points): 12 s on 4 vCPUs (AMD EPYC).", "Together these used 88 vCPU-seconds."]}}